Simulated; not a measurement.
{"formula": "Cs3NaU3Se8", "space_group": "R-3m", "property": "Bader charges", "method": {"name": "r²SCAN+rVV10, with Bader's analysis of the density", "program": "our DFT code", "known_error": "In our tests on over 100 crystals, our DFT code's and VASP's mean charges of an element differed by 0.01 e in the median, and by about 0.3 e at most, in perchlorates, where our DFT code's match a calculation with all the electrons."}, "notes": ["A Bader charge is not an oxidation state: in a salt it's usually smaller, and in an alloy it also counts how the atoms share the space.", "Our own script averages the atoms' charges, and gives any maximum of the density on a bond between two like atoms of a non-metal or metalloid to those atoms.", "The values leave out spin–orbit coupling.", "The remaining notes are on the crystal's structure and ground state.", "A partly filled 5f shell has several states in r²SCAN, and a calculation can end in one that is up to 0.1 eV per atom above the lowest, with another gap and another ranking of the magnetic orders.", "The ground state's moments on uranium are the spins alone, without the orbital moments that spin–orbit coupling brings. The real moments on uranium, and their order, may be quite different, or they may vanish.", "r²SCAN puts the filled 5f levels of uranium too high and the empty ones too low, so the real gap may be much wider than r²SCAN's.", "r²SCAN+rVV10 can choose the wrong magnetic order, or give one to a crystal that really has none."], "caution": "The crystal's structure or ground state is in some doubt; see the notes after the results.", "structure": {"cell": {"a": 8.464, "c": 24.908}, "sites": [["Cs", "9d", 0.5, 0, 0.5], ["Na", "3a", 0, 0, 0], ["U", "9e", 0.5, 0, 0], ["Se", "6c", 0, 0, 0.2706], ["Se", "18h", 0.1558, 0.8442, 0.6051]], "relaxed_in": "r²SCAN+rVV10", "starting_structure": "a calculated one from the Alexandria database"}, "values": {"mean_charges_e": {"Cs": 0.8, "Na": 0.85, "U": 1.98, "Se": -1.15}, "mean_basin_volumes_Å3": {"Cs": 38.9, "Na": 9.6, "U": 21.1, "Se": 38.7}}, "ground_state": {"method": "r²SCAN+rVV10", "program": "our DFT code", "energy_above_hull_meV_per_atom": 17, "magnetic_order": "ferromagnetic", "kind_of_order_is_decided_in_this_method": false}, "notes_on_the_results": {"notes": ["The basins leave out 3% of the cell, where the density is under 0.001 electrons per bohr³.", "The remaining notes are on the crystal's structure and ground state.", "The magnetic order is undecided, since the lowest states are too close to rank with confidence."]}, "run_times": {"this_property": ["Our DFT code, r²SCAN+rVV10 single point with Bader charges (15 atoms, 98 k-points, spin-polarised): 83 s on 16 vCPUs (Intel Xeon)."]}}